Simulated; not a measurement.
{"formula": "BPO4", "space_group": "I-4", "property": "point defect", "of": {"defect": "F on O's site"}, "method": {"name": "DD-RSH-CAM supercell at one k-point, with the atoms held where r²SCAN left them after a search in PBEsol, and corrected for its size", "program": "VASP 6.6.1, with our DFT code for the band gap and the permittivities, and pydefect 0.10.1 for the correction", "known_error": "Seventeen donors' levels were 0.19 eV from measured ones on average, but the six deeper than 0.1 eV were 0.4 off and the worst 1.7."}, "notes": ["Charges from +1 to −1 were calculated, in a supercell of 78 atoms whose images lie 9.7 Å apart. There, at one mean-value k-point, away from Γ, VASP relaxed twelve defect structures with PBEsol, and then, with r²SCAN, the best at each charge that the defect held. A relaxation stops, often at its first step in the second functional, once it is predicted to gain under 4 meV more in the first or 8 meV in the second, and that gain is counted. One that runs out of steps may have up to 50 meV left. The size correction (after Kumagai and Oba) uses a static permittivity of 4.6 to 5.1 by axis.", "Only the nearest neighbours are listed, so longer bonds may be left out.", "In our tests on nine oxides of Zn, Cd or main-group metals, DD-RSH-CAM's gap was always wider than the measured one, by 0.7 eV on average. So this gap may be too wide, and levels may lie nearer one edge or both than is given.", "The remaining notes are on the crystal's structure and ground state.", "The gap in r²SCAN is typically 20 to 30% too narrow, by our tests."], "caution": "Some of these results are doubtful; see the notes after them.", "values": {"host_band_gap_eV": 12.42, "stable_charges": [1, -1], "transition_levels": [{"charges": "+1/-1", "above_valence_band_eV": 7.5, "below_conduction_band_eV": 4.92}]}, "structure": {"cell": {"a": 4.351, "c": 6.66}, "sites": [["B", "2a", 0, 0, 0], ["P", "2c", 0, 0.5, 0.25], ["O", "8g", 0.1387, 0.2414, 0.1231]], "relaxed_in": "r²SCAN", "starting_structure": "a measured one from the Crystallography Open Database"}, "ground_state": {"method": "r²SCAN", "program": "our DFT code", "energy_above_hull_meV_per_atom": 0, "magnetic_order": "none"}, "notes_on_the_results": {"notes": ["VASP then ran DD-RSH-CAM on three of the defect's structures and on the perfect cell, with the atoms held. Those are the states that were stable in r²SCAN or might become so, and the hybrid hasn't tested any other charge. The valence-band top is the perfect cell's highest level, moved by r²SCAN's step from its k-point to the true top, and the gap of 12.4 eV is DD-RSH-CAM's by our DFT code. DD-RSH-CAM's share of exact exchange falls from 100% at short range to 40% at long range, which is the inverse of the crystal's electronic permittivity, and is half way between at 0.3 Å.", "As the Fermi level rises through the gap, the defect's charge goes from +1 to −1. (+1/−1) lies 7.50 eV above the valence-band top and 4.92 eV below the conduction-band bottom. It takes more than one electron at once (negative U), and there the charge 0 lies 0.35 eV higher.", "Counting from the valence-band top, the study from r²SCAN's energies, in HSE06's gap of 9.5 eV, has (+1/−1) at 5.46 eV. That puts (+1/−1) 4.06 eV below HSE06's conduction-band bottom.", "At a charge of +1, it has 1 P at 1.55 Å, where O had 1 B at 1.46 Å and 1 P at 1.53 Å (of which 1 B is now 2.20 Å away), and lies 0.3 Å off the site. At a charge of −1, it has 1 B at 1.35 Å, where O had 1 B at 1.46 Å and 1 P at 1.53 Å (of which 1 P is now 2.99 Å away), and lies 0.3 Å off the site, and one P atom has moved 1.2 Å away from the defect's site.", "At a charge of +1, DD-RSH-CAM leaves a force of 1.5 eV/Å, net of any in the perfect cell, on an atom, so that state might gain up to some tenths of an eV by relaxing."]}, "run_times": {"this_property": ["Our DFT code, r²SCAN DFPT permittivity and Born charges with their ground state (6 atoms, 144 k-points, further k-points of its own for the field's response): 6 s on 4 vCPUs (AMD EPYC).", "Our DFT code, RPA@r²SCAN dielectric matrix at one q-point with its ground state (6 atoms, 2×2×2 k-mesh, 566 empty bands, 150 eV screening cutoff): 4 s on 4 vCPUs (AMD EPYC).", "Our DFT code, DD-RSH-CAM single point (6 atoms, 75 k-points): 8 s on 16 vCPUs (AMD EPYC).", "Our DFT code, DD-RSH-CAM's screened stand-in single point with band energies (6 atoms, 75 k-points, bands at 4 k-points): 14 s on 16 vCPUs (AMD EPYC).", "Our DFT code, r²SCAN single point (6 atoms, 144 k-points): 3 s on 4 vCPUs (AMD EPYC).", "Our DFT code, HSE06 single point with band energies (6 atoms, 75 k-points, bands at 4 k-points): 16 s on 16 vCPUs (AMD EPYC).", "Our DFT code, r²SCAN single point with band energies (6 atoms, 7×7×7 k-mesh, bands at 4 k-points): 8 s on 4 vCPUs (AMD EPYC).", "Our DFT code, r²SCAN DFPT Γ-point phonons, permittivity and Born charges with their ground state (6 atoms, 144 k-points, further k-points of its own for the field's response): 12 s on 4 vCPUs (AMD EPYC).", "pydefect, finite-size charge corrections, 13 runs: 2 to 3 s each on 4 vCPUs (AMD EPYC), summing to 27 s.", "Its runs, timed or not, include those on the perfect crystal, and the semilocal search for the defect's structures."]}}